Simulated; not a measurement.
{"formula": "Ca2Pd4CuAs3", "space_group": "P-4m2", "property": "orbital make-up of the electronic states", "method": {"name": "r²SCAN, with Löwdin's projections of the states", "program": "our DFT code", "known_error": "In our tests on 61 crystals, our DFT code and VASP agreed within 0.05 eV on a centre and 1 point on a share nine times in ten, but another choice of orbitals often changes a share by 10 to 60% of itself, and typically moves a centre by 0.1 eV, or by 0.3 for an early metal's d and 0.7 for a metal's p."}, "notes": ["Our DFT code projects the states on free atoms' orbitals, made orthogonal by Löwdin's method, and our own script averages over energy, so counts and shares are approximate.", "A shell's centre is the mean energy of the middle 80% of its filled states, over all its element's atoms, and its marks are the means around their 10% and 90% points. Its count includes its share of the bonds, so a formally empty shell has one too.", "Energies are from the Fermi level, and states are counted down to −12 eV, or −17 for As 4s and As 4p. A shell may have gaps between its marks, so its centre is a mean and needn't be a level. Weight in a distant band can pull a mark far out, and the centre too.", "Densities of states are of both spins, and are converged to about 5%, except beside narrow peaks and in dips. Those at the Fermi level are averaged over about 0.1 eV, so beside a steep edge they take in its tail.", "The rest of the states lies in shells that aren't named, such as most elements' outer s, or in no orbital, as between the atoms. Most metals' empty p shells aren't projected on, so their neighbours' counts and shares take in part of that weight.", "The empty d shell of Ca is projected on for the shares, and not for the counts.", "The d shell of Ca is wide enough to take in part of the neighbours' states, so its weight at the Fermi level can be too high."], "structure": {"cell": {"a": 4.266, "c": 10.145}, "sites": [["Ca", "2g", 0, 0.5, 0.2531], ["Pd", "1a", 0, 0, 0], ["Pd", "1b", 0.5, 0.5, 0], ["Pd", "2g", 0, 0.5, 0.6259], ["Cu", "1c", 0.5, 0.5, 0.5], ["As", "1d", 0, 0, 0.5], ["As", "2g", 0, 0.5, 0.8637]], "relaxed_in": "r²SCAN", "starting_structure": "a calculated one from the Alexandria database"}, "values": {"filled_shells": {"Pd 4d": {"electrons_per_atom": 9.3, "centre_eV": -3.5, "lower_mark_eV": -5.3, "upper_mark_eV": -1.5}, "Cu 3d": {"electrons_per_atom": 9.8, "centre_eV": -2.48, "lower_mark_eV": -4.0, "upper_mark_eV": -1.4}, "As 4s": {"electrons_per_atom": 1.7, "centre_eV": -11.68, "lower_mark_eV": -12.3, "upper_mark_eV": -5.9}, "As 4p": {"electrons_per_atom": 3.9, "centre_eV": -3.79, "lower_mark_eV": -5.8, "upper_mark_eV": -0.6}}, "states_at_the_fermi_level_per_eV_per_atom": 0.47, "mean_states_per_eV_per_atom_in_ranges_from_the_fermi_level": {"−1.5 to 0 eV": 0.56, "−0.3 to 0 eV": 0.47, "0 to 0.3 eV": 0.43, "0 to 1.5 eV": 0.34}, "shares_at_the_fermi_level_percent": {"As 4p": 37, "Pd 4d": 34, "Ca 3d": 13, "Cu 3d": 3, "As 4s": 3, "the rest": 11}, "states_at_the_fermi_level_per_eV_per_atom_of_its_element": {"Ca 3d": 0.31, "Pd 4d": 0.41, "Cu 3d": 0.13, "As 4s": 0.04, "As 4p": 0.58}}, "ground_state": {"method": "r²SCAN", "program": "our DFT code", "energy_above_hull_meV_per_atom": 58, "magnetic_order": "none"}, "notes_on_the_results": {"notes": ["Within 1.5 eV of the Fermi level the density of states, per eV and atom and averaged over about 0.1 eV, is highest (0.67) at −0.65 eV. Within 1.5 eV of the Fermi level it is lowest (0.28) at +0.80 eV."]}, "run_times": {"this_property": ["Our DFT code, r²SCAN single point with density of states, 2 runs (10 atoms, 256 k-points, 1,792-point k-mesh for the density of states): 28 to 32 s each on 16 vCPUs (AMD EPYC).", "Of these, the runs added for the analysis of the shells (methods run: r²SCAN) used 7.5 vCPU-minutes.", "Of these, the runs added for the analysis of the Fermi level (methods run: r²SCAN) used 8.5 vCPU-minutes.", "A calculation may also rest on runs that weren't added for it."]}}